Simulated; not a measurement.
{"formula": "Fe2Ni3Pd4", "space_group": "C2/m", "property": "relaxed structure and formation energy", "method": {"name": "r²SCAN", "program": "dft", "known_error": "On magnetic metals in our tests, it missed measured formation enthalpies by 0.08 eV per atom and volumes by 2% on average. Its competing phases and elements may have used any of our builds. Put on one zero, their energies agreed within 0.13 meV per atom in nine of ten, but about one magnetic run in fifty ended in another state."}, "notes": ["A learned potential took the relaxation's first steps, and DFT finished it. No distortion of lower symmetry was looked for, except any that an order of spins or orbitals brings, so the crystal may be unstable against one.", "The hull is built from a list of measured and predicted phases of these elements, in the same method. Most of those were relaxed by a learned potential and then loosely by DFT, which in a few left the potential's cell as it was.", "In our tests the cohesive energies of 22 transition metals missed by 0.4 eV per atom on average, and a compound carries its elements' errors in proportion.", "The states at the Fermi level are averaged over about 0.1 eV.", "A label such as Ni1 counts that element's sites, in the structure's order.", "The formation energy is relative to ferromagnetic bcc Fe, ferromagnetic fcc Ni and fcc Pd (ferromagnetic in r²SCAN, unlike the real metal; the moments lower that metal by about 10 meV per Pd atom).", "Our list of phases has no other structure of this formula, so none was compared.", "r²SCAN puts the magnetic metals Cr, Fe and Co too low in energy beside many of their compounds, so one that has been made can seem unstable, most of all where that element is among its competing phases. In our tests, the formation energies of CoSb, Co₂P, Zr₂Co, HfCo₂, FeGe, FeSi and Cr₃Si lay about 0.1 to 0.2 eV per atom above measured ones, but those of Pt's alloys with Cr or Fe (CrPt₃, FePt, FePt₃ and Fe₃Pt) lay about as far below.", "r²SCAN can give a metal moments that are too large, or that the real one lacks, and can choose the wrong order."], "structure": {"cell": {"a": 13.476, "b": 2.721, "c": 7.643, "beta": 123.31}, "sites": [["Fe", "4i", 0.3367, 0, 0.0079], ["Ni", "2a", 0, 0, 0], ["Ni", "4i", 0.1216, 0, 0.6887], ["Pd", "4i", 0.2195, 0, 0.3174], ["Pd", "4i", 0.453, 0, 0.6618]], "relaxed_in": "r²SCAN", "before_relaxation": {"source": "a calculated one from the Alexandria database", "space_group": "C2/m", "cell": {"a": 13.716, "b": 2.696, "c": 7.204, "beta": 115.51}, "sites": [["Fe", "4i", 0.3324, 0, 0.0092], ["Ni", "2a", 0, 0, 0], ["Ni", "4i", 0.1485, 0, 0.6824], ["Pd", "4i", 0.1903, 0, 0.3176], ["Pd", "4i", 0.4815, 0, 0.6709]]}}, "values": {"formation_energy_eV_per_atom": -0.049, "energy_above_hull_meV_per_atom": 95, "cohesive_energy_eV_per_atom": 4.46, "band_gap_eV": 0.0, "states_at_fermi_level_per_eV_per_atom": 0.88, "unenhanced_sommerfeld_coefficient_mJ_per_K2_per_mol_of_atoms": 2.07, "density_g_per_cm3": 10.12, "volume_Å3_per_atom": 13.01, "magnetic_order": "ferromagnetic", "kind_of_order_is_decided_in_this_method": true, "net_moment_μB_per_formula_unit": 9.91, "dimensions_of_bonding": 3, "is_polar": false, "nearest_neighbours_Å": {"Fe–Ni": 2.47, "Fe–Pd": 2.56, "Ni–Pd": 2.56}, "neighbours": {"Fe": "5 Ni (2 at 2.47, 1 at 2.57 and 2 at 2.62 Å), 3 Pd at 2.56 Å and 4 Fe (2 at 2.65 and 2 at 2.72 Å) [cuboctahedron]", "Ni1": "6 Pd (2 at 2.60 and 4 at 2.67 Å), 4 Fe at 2.62 Å and 2 Ni at 2.72 Å [cuboctahedron]", "Ni2": "3 Fe (2 at 2.47 and 1 at 2.57 Å), 6 Pd (4 at 2.56 and 2 at 2.66 Å) and 3 Ni (2 at 2.72 and 1 at 2.95 Å) [cuboctahedron]", "Pd1": "2 Fe at 2.56 Å, 3 Ni (2 at 2.56 and 1 at 2.60 Å) and 7 Pd at 2.72 to 2.79 Å [cuboctahedron]", "Pd2": "6 Ni (2 at 2.56, 2 at 2.66 and 2 at 2.67 Å), 1 Fe at 2.56 Å and 5 Pd (2 at 2.72, 2 at 2.77 and 1 at 2.78 Å) [cuboctahedron]"}, "lowest_mixture_of_other_formulas": [{"formula": "Fe2NiPd6", "space_group": "Fmmm", "share_of_atoms": 0.5, "formation_energy_eV_per_atom": -0.155, "structure_is_from": "Alexandria"}, {"formula": "FeNi3", "space_group": "Pm-3m", "share_of_atoms": 0.333, "formation_energy_eV_per_atom": -0.13, "structure_is_from": "the Materials Project"}, {"formula": "FeNiPd4", "space_group": "Cmmm", "share_of_atoms": 0.167, "formation_energy_eV_per_atom": -0.137, "structure_is_by_analogy": true}], "energy_above_that_mixture_meV_per_atom": 95}, "run_times": {"relaxation_and_ground_state": ["The learned potential PET-OMat, first guess at the structure, which DFT may not use (9 atoms): 9 s on 4 vCPUs (AMD EPYC).", "r²SCAN single point, 2 runs (9 atoms): 11 s (80 k-points, spin-polarised) and 30 s (450 k-points, light settings) on 4 vCPUs.", "r²SCAN single point, 37 runs (spin-polarised): from 15 s (9 atoms, 480 k-points, light settings) to 6.5 min (36 atoms, 240 k-points) on 16 vCPUs (Intel Xeon), summing to 43 min.", "r²SCAN relaxation, 8 runs (spin-polarised): from 27 s (9 atoms, 375 k-points, 6 steps) to 4.2 min (36 atoms, 80 k-points, 8 steps) on 16 vCPUs (Intel Xeon), summing to 16 min.", "r²SCAN single point with band energies, 2 runs (9 atoms, 875 k-points, bands at 241 k-points, spin-polarised): 42 to 61 s each on 16 vCPUs (Intel Xeon).", "Together these used 16 vCPU-hours."]}}